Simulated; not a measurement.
{"reaction": "MnBr(CO)5 → MnBr(CO)4 + CO", "what": "Loss of CO from bromopentacarbonylmanganese as a neutral molecule, in the gas", "ligands": {"CO": "carbonyl"}, "about": "Each species is calculated as one uncharged molecule in vacuum, in its lowest form found, whatever its form in a real solid, liquid or vapour. Molecules are chosen to fill series, and some have never been made.", "series": ["Loss of CO from Mn(CO)5Z as a neutral molecule, in the gas"], "method": {"program": "The DFT code, in Gaussian basis sets, with all electrons and scalar relativity (X2C).", "structures": "Shapes, conformers and spins were searched with the learned potential OrbMol-v2. The lowest few of each spin were then relaxed in PBE0-D3(BJ), which also gave the harmonic vibrations. That used x2c-TZVPPall on C and H, and the energies' basis on other atoms.", "energies": "Single points on those structures, each with a search for lower electronic states, in x2c-TZVPPall (quadruple zeta from K on) with added diffuse functions, and with no counterpoise correction. Open shells are unrestricted, and so is a singlet where that lowers it. Each species has the spin that is lowest in ωB97M-V, which is the main method. ωB97M(2) is a double hybrid. Its second-order term can fail badly for a partly filled d shell, above all in the first row.", "CCSD(T)": "On restricted Hartree–Fock orbitals, in x2c-TZVPPall, plus MP2's change on going to x2c-QZVPPall with added diffuse functions. Hf to Hg instead have cc-pwCVTZ-PP and cc-pwCVQZ-PP, with core potentials. The valence is correlated, with any shells just under it, and the rest is frozen. It isn't extrapolated to a complete basis.", "thermal_terms": "An ideal gas at 1 bar, of rigid rotors with PBE0-D3(BJ)'s unscaled harmonic vibrations. The entropy of modes under about 100 cm⁻¹ is damped by Grimme's formula. Only one conformer counts, so entropies and free energies of floppy molecules are rough. All the methods share these terms, and the spin–orbit shift.", "charges_and_bond_orders": "Intrinsic charges and spin populations come from the DFT code's own form of intrinsic atomic orbitals, and bond orders are Wiberg–Mayer indices in similar orbitals.", "spin_orbit_coupling": "Only degenerate radicals' first-order lowering is counted, from their PBE0 orbitals, or for a free atom from the DFT code's built-in PBE atom."}, "check_against_measurements": "On 25 measured binding enthalpies of neutral ligands (mostly CO on transition metals, and amines and ethers on group 13), ωB97M-V is off by a mean of 13 kJ/mol (12%), and misses the marks that were set beforehand. Its changes between like molecules are 52% off, and 23 of the 27 clear ones have the right sign. The other methods' mean errors are PBE0-D3(BJ) 14% (a miss), r²SCAN-D4 17% (a miss), ωB97M(2) 27% (a miss), CCSD(T) 9.9% on 18. CCSD(T)'s leaves out 2 cases with a free Cu atom or opposed spins, withheld by a rule made after this check showed that such values can be far off.", "check_of_the_search": "Of 139 random reactions that were searched again, with 2.5 times the effort and other random starts, 0 of 263 species and 2 of 32 saddles came out over 4 kJ/mol lower. The largest fall in a barrier was 41 kJ/mol (13%). The reaction enthalpies moved by a mean of 0.1 kJ/mol (0.04%). That leaves out 1 whose repeat hadn't ended.", "products_less_reactants": {"enthalpy_at_298_K_kJ_per_mol": {"ωB97M-V": 112.3, "PBE0-D3(BJ)": 125.7, "r²SCAN-D4": 132.7, "ωB97M(2)": 138.5, "CCSD(T)": 121.2}, "agreement": "The 5 values agree on its sign. They span 26 kJ/mol, or 23% of ωB97M-V's.", "its_parts_kJ_per_mol": {"ωB97M-V electronic energy": 119.8, "spin–orbit shift": 0.0, "PBE0-D3(BJ) zero-point energy": -10.6, "heating to 298 K": 3.1}, "PBE0-D3(BJ)_entropy_at_298_K_J_per_mol_K": 167, "ωB97M-V_Gibbs_energy_at_1_bar_kJ_per_mol": {"298 K": 63, "500 K": 28, "700 K": -6}, "D3(BJ)_dispersion's_part_of_PBE0's_value_kJ_per_mol": 6.9}, "the_broken_bond_in_PBE0-D3(BJ)": {"ligand": "CO", "distances_Å": {"Mn–C": 1.856}, "bond_order": 0.71, "relaxed_force_constant_N_per_m": 227, "ligand's_intrinsic_charge_e": 0.01, "ligand's_Bader_charge_e": -0.09, "electronic_energy_to_part_the_unrelaxed_fragments_kJ_per_mol": 165, "their_relaxation_afterwards_kJ_per_mol": {"the rest": -32, "the ligand": 0}}, "ceilings_on_the_rate": {"method": "A rough ceiling, as no path was searched: the equilibrium constant, times the rate at which the two products would rejoin if every collision of hard spheres 5 Å across did so, and at most kT/h. A barrier to rejoining, a change of spin or the need to line up makes the real rate lower, perhaps by powers of ten. It's the forward rate alone, in the high-pressure limit, so a small molecule at a reactor's pressure can be far slower, and a surface far faster. The rates aren't checked against measurements, and an error of 10 kJ/mol changes one 8-fold at 300 °C. The methods share their entropies, whose error can be tenfold too, and isn't in the spread.", "200 °C": {"log10_of_the_rate_per_s": {"ωB97M-V": 6.3, "PBE0-D3(BJ)": 4.8, "r²SCAN-D4": 4.0, "ωB97M(2)": 3.4, "CCSD(T)": 5.3}, "spread_across_methods_in_powers_of_ten": 2.9, "in_ωB97M-V": {"set_by": "the products' parting", "ΔH_kJ_per_mol": 111, "log10_of_the_prefactor_of_exp(−ΔH/RT)_per_s": 18.6}}, "300 °C": {"log10_of_the_rate_per_s": {"ωB97M-V": 8.4, "PBE0-D3(BJ)": 7.2, "r²SCAN-D4": 6.6, "ωB97M(2)": 6.0, "CCSD(T)": 7.6}, "spread_across_methods_in_powers_of_ten": 2.4, "in_ωB97M-V": {"set_by": "the products' parting", "ΔH_kJ_per_mol": 111, "log10_of_the_prefactor_of_exp(−ΔH/RT)_per_s": 18.5}}, "400 °C": {"log10_of_the_rate_per_s": {"ωB97M-V": 9.9, "PBE0-D3(BJ)": 8.9, "r²SCAN-D4": 8.3, "ωB97M(2)": 7.9, "CCSD(T)": 9.2}, "spread_across_methods_in_powers_of_ten": 2.0, "in_ωB97M-V": {"set_by": "the products' parting", "ΔH_kJ_per_mol": 110, "log10_of_the_prefactor_of_exp(−ΔH/RT)_per_s": 18.4}}}, "species": [{"species": "MnBr(CO)5", "name": "bromopentacarbonylmanganese", "formula": "C5BrMnO5", "spin": "singlet", "spins_tried": ["singlet", "triplet", "quintet"], "starts_relaxed": {"by the learned potential": 26, "by DFT, until clearly higher": 3}, "in_PBE0-D3(BJ)": {"bonds_to_the_centre": [{"ligand": "Br", "count": 1, "distances_Å": {"Mn–Br": 2.494}, "bond_order": 0.41, "relaxed_force_constant_N_per_m": 143, "ligand's_intrinsic_charge_e": -0.44}, {"ligand": "CO", "count": 4, "distances_Å": {"Mn–C": 1.856}, "bond_order": 0.71, "relaxed_force_constant_N_per_m": 227, "ligand's_intrinsic_charge_e": 0.01}, {"ligand": "CO", "count": 1, "distances_Å": {"Mn–C": 1.797}, "bond_order": 0.92, "relaxed_force_constant_N_per_m": 302, "ligand's_intrinsic_charge_e": -0.06}], "angles_degrees": {"Br–Mn–C": [86, 180], "C–Mn–C": [90, 94, 171]}, "centre's_charge_e": {"intrinsic": 0.46, "Bader": 1.03}, "dipole_moment_D": 3.02, "highest_filled_level_eV": -7.32, "orbital_gap_eV": 5.09, "zero_point_energy_kJ_per_mol": 117.7, "entropy_at_298_K_J_per_mol_K": 471, "strongest_harmonic_infrared_bands_[cm⁻¹,km/mol]": [[457, 57], [690, 455], [2117, 844], [2156, 2588], [2232, 78]], "atoms_Å": "Mn 0.000 0.000 0.000; Br -1.720 -1.754 -0.433; C 1.078 -0.972 -1.156; O 1.717 -1.580 -1.863; C 1.239 1.264 0.312; O 2.024 2.064 0.510; C -1.273 0.774 1.107; O -2.063 1.227 1.775; C 0.547 -1.083 1.404; O 0.862 -1.759 2.253; C -0.741 0.885 -1.453; O -1.208 1.406 -2.341"}}, {"species": "MnBr(CO)4", "name": "bromotetracarbonylmanganese", "formula": "C4BrMnO4", "spin": "singlet", "spins_tried": ["singlet", "triplet", "quintet"], "starts_relaxed": {"by the learned potential": 40, "by DFT, until clearly higher": 3}, "in_PBE0-D3(BJ)": {"bonds_to_the_centre": [{"ligand": "Br", "count": 1, "distances_Å": {"Mn–Br": 2.35}, "bond_order": 0.57, "relaxed_force_constant_N_per_m": 169, "ligand's_intrinsic_charge_e": -0.42}, {"ligand": "CO", "count": 2, "distances_Å": {"Mn–C": 1.86}, "bond_order": 0.71, "relaxed_force_constant_N_per_m": 208, "ligand's_intrinsic_charge_e": 0.0}, {"ligand": "CO", "count": 2, "distances_Å": {"Mn–C": 1.788}, "bond_order": 0.98, "relaxed_force_constant_N_per_m": 290, "ligand's_intrinsic_charge_e": -0.05}], "angles_degrees": {"Br–Mn–C": [87, 135], "C–Mn–C": [90, 92, 174]}, "centre's_charge_e": {"intrinsic": 0.53, "Bader": 1.04}, "dipole_moment_D": 1.72, "highest_filled_level_eV": -7.43, "orbital_gap_eV": 3.98, "zero_point_energy_kJ_per_mol": 93.7, "entropy_at_298_K_J_per_mol_K": 441, "strongest_harmonic_infrared_bands_[cm⁻¹,km/mol]": [[660, 65], [2098, 992], [2124, 582], [2149, 1368], [2212, 117]], "atoms_Å": "Mn 0.000 0.000 0.000; Br -1.771 -0.533 -1.450; C 1.113 -0.897 -1.190; O 1.795 -1.438 -1.910; C 1.144 1.367 0.145; O 1.855 2.254 0.208; C -1.262 0.852 1.067; O -2.025 1.371 1.720; C 0.753 -0.798 1.411; O 1.208 -1.338 2.305"}}, {"species": "CO", "name": "carbon monoxide", "formula": "CO", "smiles": "[C-]#[O+]", "spin": "singlet"}], "run_times": ["search over shapes, conformers and spins, with the learned potential OrbMol-v2, 3 runs (2 to 12 atoms): 11 to 82 s each on 4 vCPUs (AMD EPYC, Intel Xeon).", "PBE0-D3(BJ) relaxations and vibrations, in the DFT code, 2 runs (10 to 12 atoms): 796 to 1,463 s each on 8 vCPUs (AMD EPYC).", "single points in four functionals, with PBE0's charges and bond orders, in the DFT code, 2 runs (10 to 12 atoms): 189 to 672 s each on 8 vCPUs (AMD EPYC).", "PBE0-D3(BJ) relaxations and vibrations, in the DFT code (2 atoms): 6 s on 4 vCPUs (AMD EPYC).", "single points in four functionals, with PBE0's charges and bond orders, in the DFT code (2 atoms): 9 s on 4 vCPUs (AMD EPYC).", "CCSD(T) in a triple-zeta basis, and MP2 in a quadruple-zeta one, in the DFT code, 2 runs (10 to 12 atoms): 640 to 1,379 s each on 16 vCPUs (AMD EPYC).", "CCSD(T) in a triple-zeta basis, and MP2 in a quadruple-zeta one, in the DFT code (2 atoms): 3 s on 4 vCPUs (AMD EPYC).", "PBE0-D3(BJ) single points of the two unrelaxed fragments, in the DFT code (10 atoms): 76 s on 4 vCPUs (AMD EPYC)."]}